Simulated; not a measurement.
{"formula": "NaCu2(SO4)2(OH)·H2O", "space_group": "Cm", "property": "magnetic ground state among collinear orders", "method": {"name": "r²SCAN", "program": "dft", "known_error": "On insulators without a U in our tests, it told rightly whether a magnet has a net moment or is an antiferromagnet in 124 of 135, missed measured ordered moments by 0.4 μB on average, and gave an order to 9 of 22 that really have none. Its competing phases and elements may have used any of our builds. Put on one zero, their energies agreed within 0.13 meV per atom in nine of ten, but about one magnetic run in fifty ended in another state."}, "notes": ["The moments are spins alone, and a site's is that within a sphere whose radius is about 0.4 of its atom's shortest bond.", "A label such as O7 counts that element's sites, in the structure's order."], "caution": "Some of these results are doubtful; see the notes after them.", "structure": {"cell": {"a": 8.845, "b": 6.161, "c": 7.554, "beta": 119.71}, "sites": [["Na", "2a", 0.0001, 0, 0], ["Cu", "4b", 0.2481, 0.2476, 0.501], ["H", "2a", 0.2068, 0, 0.7203], ["H", "2a", 0.7878, 0, 0.2732], ["H", "2a", 0.9815, 0, 0.4896], ["S", "2a", 0.4094, 0, 0.1962], ["S", "2a", 0.5895, 0, 0.8038], ["O", "2a", 0.1551, 0, 0.5712], ["O", "2a", 0.2862, 0, 0.9788], ["O", "2a", 0.3128, 0, 0.3097], ["O", "2a", 0.6879, 0, 0.6923], ["O", "2a", 0.7119, 0, 0.0217], ["O", "2a", 0.8402, 0, 0.4235], ["O", "4b", 0.022, 0.3014, 0.2505], ["O", "4b", 0.4771, 0.1986, 0.7486]], "relaxed_in": "r²SCAN", "starting_structure": "a calculated one from the Alexandria database"}, "values": {"magnetic_order": "antiferromagnetic", "kind_of_order_is_decided_in_this_method": true, "net_moment_μB_per_formula_unit": 0.0, "site_moments_μB": {"Cu": [0.7, -0.7], "O7": [0.05, -0.05], "O8": [0.05, -0.05]}, "list_of_orders": [{"order": "spins opposed in none of the Cu–Cu pairs at 3.04 Å, all at 3.11 Å, half at 4.43 Å and half at 6.60 Å", "energy_meV_per_magnetic_atom": -0.5}, {"order": "the ground state's order (spins opposed in all of the Cu–Cu pairs at 3.04 Å, all at 3.11 Å, all at 4.43 Å and all at 6.60 Å)", "energy_meV_per_magnetic_atom": -0.5}, {"order": "spins opposed in none of the Cu–Cu pairs at 3.04 Å, none at 3.11 Å, none at 4.43 Å and all at 6.60 Å", "energy_meV_per_magnetic_atom": -0.2}, {"order": "spins opposed in all of the Cu–Cu pairs at 3.04 Å, all at 3.11 Å, all at 4.43 Å and none at 6.60 Å", "energy_meV_per_magnetic_atom": -0.2}, {"order": "parallel spins", "energy_meV_per_magnetic_atom": 0}]}, "ground_state": {"method": "r²SCAN", "program": "dft", "energy_above_hull_meV_per_atom": 0}, "notes_on_the_results": {"notes": ["By their coarse meshes of k-points, the list's energies can be several meV off.", "The lowest orders that were compared lie within 1 meV per magnetic atom of each other, so in this method the crystal would order only below about 10 K, if at all, unless other pairs of spins couple more strongly.", "Spins are opposed in all of the Cu–Cu pairs at 3.05 Å and in all at 3.11 Å. The spins form alternating (110) layers, 2.4 Å apart.", "This is the lowest state found from 11 collinear starts. The list's distances and energies, per Cu, are from rougher runs with fewer k-points, on the structure relaxed from parallel spins. With the two compared states relaxed and with the full k-points, this state lies 0.7 meV per Cu below parallel spins. The order that is lowest in the list has no final run to set against this one, so the pattern of the opposed spins is in doubt. The list leaves out further states, from −0.1 up.", "Without a U, the gap in r²SCAN of a compound with moments on an open d shell can be several times too narrow."]}}